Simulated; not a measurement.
{"material": "amorphous Zr₄₄La₂₂Si₂₀Hf₁₄ oxide", "nominal_atomic_percent": {"Hf": 4.84, "La": 7.61, "O": 65.4, "Si": 6.92, "Zr": 15.22}, "how_its_cells_were_made": "The learned potential PET-MAD-S 1.6 cooled 6 melts of about 102 atoms (starting temperature 3400 to 4300 K) at 76 to 95 K/ps, with its pressure corrected to DFT's, to 45% of their starting temperature, and then to 300 K in a few ps. VASP, in r²SCAN+rVV10 without spin, then relaxed each glass's atoms and volume at 0 K. Springs kept the hot anions from pairing. So fast a quench leaves more disorder than a real glass has, and the composition may really crystallise or unmix.", "cell": "Number 6 of 6. One cell's values scatter about the glass's.", "atoms_in_the_cell": {"Hf": 5, "La": 6, "O": 63, "Si": 7, "Zr": 15}, "structure": {"method": "A learned potential's quench, last relaxed in r²SCAN+rVV10 by our DFT code.", "cubic_cell_side_angstrom": 10.796, "positions_angstrom": {"Hf": [[1.03, 8.58, 1.64], [0.87, 4.77, 1.87], [4.51, 8.33, 2.54], [4.34, 10.4, 0.11], [4.21, 4.96, 2.06]], "La": [[10.69, 7.07, 9.28], [1.99, 8.07, 5.33], [9.92, 0.26, 10.41], [1.78, 3.42, 9.35], [6.97, 0.83, 2.34], [9.54, 7.1, 4.02]], "O": [[7.21, 3.85, 6.81], [2.71, 4.23, 0.74], [7.85, 2.43, 8.98], [1.28, 6.64, 2.3], [6.16, 6.24, 7.31], [4.05, 6.76, 1.0], [0.78, 5.0, 7.99], [2.97, 1.19, 10.79], [2.08, 1.02, 7.92], [4.92, 3.16, 1.13], [9.78, 5.25, 5.87], [4.15, 7.56, 6.28], [3.28, 9.31, 3.85], [4.42, 0.67, 2.21], [4.71, 3.56, 3.67], [7.92, 2.96, 0.79], [8.02, 7.33, 2.4], [8.5, 10.39, 1.36], [8.16, 10.56, 4.38], [6.44, 1.47, 6.79], [9.03, 5.14, 8.67], [6.97, 5.15, 4.24], [4.84, 4.78, 5.84], [0.56, 10.69, 1.61], [6.24, 4.8, 9.74], [4.18, 8.48, 9.8], [1.66, 5.41, 5.47], [5.82, 1.0, 4.42], [8.65, 7.64, 8.07], [0.63, 10.41, 6.17], [0.17, 4.84, 10.75], [3.45, 1.98, 5.5], [5.81, 8.78, 4.31], [1.83, 7.47, 10.52], [3.65, 5.97, 9.2], [4.48, 10.47, 6.23], [8.52, 10.07, 6.86], [9.85, 4.9, 2.8], [3.18, 3.65, 7.35], [7.75, 7.31, 5.54], [4.44, 10.77, 8.83], [6.42, 9.08, 7.5], [6.0, 0.78, 0.04], [4.97, 2.81, 8.75], [10.38, 1.29, 3.78], [8.14, 9.67, 9.57], [10.55, 2.39, 9.65], [0.31, 7.22, 6.75], [2.45, 4.19, 3.17], [0.29, 9.9, 8.81], [0.36, 8.69, 3.57], [6.19, 5.38, 1.5], [0.82, 2.51, 1.68], [2.17, 1.2, 3.29], [9.06, 1.96, 6.59], [7.63, 2.83, 3.49], [5.84, 9.27, 1.4], [6.78, 7.35, 10.41], [10.13, 8.35, 0.52], [4.46, 6.5, 3.53], [2.39, 9.16, 7.51], [3.05, 9.2, 1.32], [8.39, 5.45, 0.45]], "Si": [[7.7, 2.37, 7.37], [0.66, 1.16, 2.62], [1.31, 10.38, 7.67], [3.39, 7.14, 10.34], [0.43, 5.6, 6.54], [6.85, 5.83, 0.04], [7.98, 9.11, 8.08]], "Zr": [[8.14, 5.88, 7.05], [7.93, 4.57, 2.45], [7.94, 8.55, 0.85], [4.39, 8.92, 7.79], [6.17, 2.66, 10.4], [4.05, 1.45, 7.47], [4.85, 4.83, 8.02], [3.86, 0.4, 4.21], [3.13, 3.96, 5.15], [5.78, 6.8, 5.2], [3.09, 2.21, 1.62], [6.63, 10.2, 5.63], [9.25, 3.83, 10.11], [9.71, 0.45, 5.46], [6.29, 3.25, 4.88]]}}, "density": {"method": "The volume that VASP's r²SCAN+rVV10 gave after the learned potential's quench.", "known_error": "It was 4% from the measured density (root mean square) in 45 oxide glasses and dense films.", "g_per_cm3": 5.67}, "thermal_conductivity": {"method": "Calculated by the harmonic theory of Allen and Feldman, in r²SCAN+rVV10 without spin, by our plane-wave PAW DFT code. That relaxed the cell's atoms again at its volume, to 0.003 eV/Å, and found its force constants by perturbation theory, at 500 eV and Γ. They were interpolated to 4×4×4 wavevectors, with the long-ranged forces of the Born charges. A mode's diffusivity sums its couplings to the others by the heat flux, and we gave that sum's delta function a Gaussian's standard deviation of 1.2 meV, which is four spacings of the lower half of the modes. The modes have Bose–Einstein statistics, and the structure is frozen at every temperature. Anharmonicity, the long free paths of sound waves, any electrons' heat and a film's interfaces are left out.", "known_error": "It usually reads low, and it failed its check on films. For about 55 bulk oxide glasses at room temperature, it gave a median 0.8 of the measured value, and 0.65 to 1.1 for eight in ten. About a quarter of those were measured as diffusivities, which we multiplied by our own heat capacities. For 19 oxide and nitride films the median was 0.8 too, but that range was 0.5 to 1.6, and it predicted the changes between one laboratory's films no better than assuming none. In–Zn and In–Ga–Zn oxides read 0.45 to 0.75, and no oxide of Hf or Zr could be checked. Other temperatures are nearly unchecked, and the cold values can be much lower still, as Si₃N₄'s was at 100 K.", "at_300_k_w_per_m_k": 0.781, "along_x_y_and_z_at_300_k_w_per_m_k": [0.762, 0.755, 0.828], "by_temperature_w_per_m_k": {"100 K": 0.389, "150 K": 0.54, "200 K": 0.649, "250 K": 0.726, "300 K": 0.781, "400 K": 0.852, "500 K": 0.892, "600 K": 0.917}}, "dielectric_response": {"method": "Perturbation theory in r²SCAN+rVV10 by our DFT code, on a shifted 2×2×2 mesh, with the ions' part from the harmonic modes at Γ. One soft mode can dominate that part in a cell.", "known_error": "These weren't themselves checked against measurements. In 356 oxide cells both constants were a median 2% above those of a method in VASP, whose static constant erred by about 25% against measured oxides. That one was 1.6 to 1.8 times too high for five of nine films with much La or Zr, and only 0.4 to 0.6 of the four highest measured constants, those of Nb₂O₅, SrTa₂O₆, LaLuO₃ and a bismuth borate.", "electronic_dielectric_constant": 4.03, "static_dielectric_constant": 16.6, "mean_born_charges_e": {"Hf": 5.01, "La": 4.23, "O": -2.36, "Si": 3.57, "Zr": 4.89}}, "run_times": ["r²SCAN+rVV10 relaxation, perturbation theory with a field and Allen–Feldman sums in our DFT code (96 atoms): 534 s on 16 vCPUs (AMD EPYC)."]}